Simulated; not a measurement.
{"formula": "ZnRhSnS4", "space_group": "Imma", "property": "band gap", "method": {"name": "HSE06, without phonons or spin–orbit coupling", "program": "dft", "known_error": "In our tests HSE06 left no gap in two magnets that are measured to have one of about 1 eV or more."}, "notes": ["The calculation keeps the crystal's symmetry, so it could miss a gap that needs orbitals or charges to order, or atoms to pair.", "Spin–orbit coupling, which is left out, can open a gap in a partly filled 4d or 5d shell.", "An atomic sphere holds only a third to three quarters of a 4d or 5d ion's spin.", "The remaining notes are on the crystal's structure and ground state.", "The magnetic orders were compared without spin–orbit coupling, which is strong on Rh, and can change which is lowest."], "caution": "The crystal's structure or ground state is in some doubt; see the notes after the results.", "values": {"band_gap_eV": 0.0, "sizes_of_the_largest_moments_within_atomic_spheres_μB": {"Rh": 0.46}}, "structure": {"cell": {"a": 7.377, "b": 7.392, "c": 10.052}, "sites": [["Zn", "4e", 0, 0.25, 0.6349], ["Rh", "4c", 0.25, 0.25, 0.25], ["Sn", "4a", 0, 0, 0], ["S", "8h", 0, 0.0309, 0.2524], ["S", "8i", 0.2463, 0.25, 0.0136]], "relaxed_in": "r²SCAN", "starting_structure": "a calculated one from the Alexandria database"}, "ground_state": {"method": "r²SCAN", "program": "dft", "energy_above_hull_meV_per_atom": 89, "band_gap_eV": 0.0, "band_gap_with_spin_orbit_eV": 0.0, "magnetic_order": "antiferromagnetic"}, "notes_on_the_results": {"notes": ["The valence and conduction bands overlap, by at least 0.67 eV.", "The remaining notes are on the crystal's structure and ground state.", "Only some starts reach its moments, and DFT often gives such a metal moments that the real one lacks, so this one's may not be real."]}, "run_times": {"this_property": ["HSE06 single point with band energies (28 atoms, 30 k-points, bands at 10 k-points, spin-polarised): 77 s on 32 vCPUs (AMD EPYC).", "PBEsol+U single point (28 atoms, 4 k-points, spin-polarised): 19 s on 4 vCPUs (AMD EPYC).", "HSE06 single point (28 atoms, 30 k-points, spin-polarised): 45 s on 32 vCPUs (AMD EPYC).", "Together these used 66 vCPU-minutes."]}}